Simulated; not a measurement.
{"material": "amorphous As₂₃Ag₂₁Ge₉Se₄₇", "family": "selector and phase-change alloys", "design": {"base": "Se", "second": "As", "second_percent": 23, "third": "Ge", "third_percent": 9, "fourth": "Ag", "fourth_percent": 21}, "nominal_atomic_percent": {"Ag": 21.0, "As": 23.0, "Ge": 9.0, "Se": 47.0}, "method": "One cell of this glass, which learned potentials quenched from the melt and DFT then relaxed. One cell's values scatter about the glass's. The melts were cooled under a load, which was chosen to bring six trial glasses near their measured densities. So fast a quench leaves more disorder than a real glass has, and the composition may really crystallise or unmix. VASP then calculated the cells in r²SCAN+rVV10 at one k-point, without spin. A cell counts as relaxed if no force is over 0.15 eV/Å. A learned potential proposes how the ions follow a strain or a field, and directions in which it slides are pinned. That can leave one cell's modulus a fifth too high. The moduli are Voigt's averages, an upper bound. Neighbours are counted within 0.4 Å of the sum of their covalent radii but not across four-membered rings, and their means are over the atoms. The mean bond length averages each kind of bond's median. The formation energy is from the elements' crystals and molecules, whose runs had their own cutoff and k-meshes, with no correction. The electrons' responses are plain r²SCAN's. The spectrum is of independent electrons on a finer mesh, with the empty bands raised by HSE06's shift. Tauc's line is fitted where α is 100,000 to 400,000 per cm. The index is at 1550 nm, from that spectrum alone. The index leaves out the defects' absorption, below the Tauc gap or under 0.25 eV in r²SCAN. A nearly gapless cell's index can be a fifth from the others'.", "check_against_measurements": {"summary": "Against measurements on chalcogenide films and glasses, this method's mean error, and its root-mean-square error in a change, were: density 3% low and 4% (32 cases, and 1 with no value); Young's modulus 14% low and 20% (32 cases); index 7% high and 11% (18 cases); dielectric constant κ 4% high and 24% (8 cases, and 2 with no value); Tauc gap 22% low and 29% (27 cases). Over amorphous materials of all sorts, they were 1% high and 2% for 50 bond lengths, and 1% high and 13% for 53 coordination numbers. Between like materials the Tauc gap did no better than predicting no change. There were too few cases to judge dielectric constant κ. No formation energy or thermal conductivity was compared.", "properties": {"density": {"bar": "met", "least_change_taken_as_resolved": "10%"}, "Young's modulus": {"bar": "missed, with an error in a change of 20%, against a bar of 13% and 44% for predicting no change", "least_change_taken_as_resolved": "22%"}, "refractive index": {"bar": "missed, with an error in a change of 11%, against a bar of 3.5% and 22% for predicting no change", "least_change_taken_as_resolved": "13%"}, "mean bond length": {"bar": "missed, with an error in a change of 2.7% among films, against a bar of 2% and 22% for predicting no change", "least_change_taken_as_resolved": "4%"}, "mean coordination number": {"bar": "missed, with an error in a change of 13% (15% among films), against a bar of 10% and 69% for predicting no change", "least_change_taken_as_resolved": "17%"}}, "failed": {"Tauc gap, between like materials": "an error in a change of 29%, against a bar of 9% and 24% for predicting no change"}}, "atoms_in_the_cell": {"Ag": 21, "As": 23, "Ge": 9, "Se": 47}, "density_g_per_cm3": 5.542, "youngs_modulus_gpa": 28.788, "mean_coordination": 3.52, "mean_bond_length_angstrom": 2.577, "formation_energy_ev_per_atom": -0.069, "refractive_index": 3.556, "tauc_gap_ev": 1.09, "bulk_modulus_gpa": 26.506, "shear_modulus_gpa": 10.913, "hse06_gap_between_levels_at_gamma_ev": 0.365, "failures": ["It gave no response to a field. Its gap in r²SCAN is under 0.25 eV, which is too narrow for a finite field."], "structure_from_the_learned_potential": {"cubic_cell_side_angstrom": 13.482, "positions_angstrom": {"Ag": [[9.504, 9.42, 4.257], [2.853, 13.345, 11.071], [5.075, 13.229, 7.492], [7.034, 1.203, 3.385], [12.445, 9.612, 3.91], [7.864, 9.48, 1.551], [12.64, 6.727, 5.376], [12.276, 10.504, 11.559], [12.872, 9.195, 0.913], [7.522, 12.727, 1.141], [8.661, 4.721, 8.032], [1.759, 9.761, 4.289], [13.336, 2.887, 9.619], [11.692, 1.06, 7.85], [7.699, 5.61, 1.456], [11.718, 1.891, 0.419], [9.922, 12.184, 11.615], [11.26, 6.235, 12.473], [13.253, 13.353, 5.581], [2.702, 13.011, 5.781], [5.501, 3.176, 13.149]], "As": [[1.564, 11.566, 2.451], [10.993, 10.489, 7.371], [4.478, 10.875, 0.443], [10.081, 2.812, 10.777], [8.12, 1.785, 11.847], [10.47, 6.872, 2.879], [9.345, 1.804, 4.506], [2.62, 7.525, 0.665], [2.327, 4.338, 2.675], [9.409, 4.233, 4.893], [9.496, 8.545, 9.642], [9.158, 0.987, 6.807], [11.762, 4.2, 5.701], [11.868, 1.954, 4.621], [10.109, 4.427, 2.547], [1.529, 6.442, 12.164], [4.676, 6.734, 8.351], [1.796, 2.193, 11.181], [11.22, 12.378, 2.157], [5.06, 6.609, 4.597], [7.015, 8.968, 9.534], [0.856, 2.488, 13.413], [7.532, 12.549, 6.562]], "Ge": [[1.419, 8.187, 7.647], [5.997, 12.567, 11.19], [4.662, 5.15, 2.621], [0.429, 11.983, 8.831], [4.081, 3.095, 5.997], [3.349, 4.799, 9.287], [8.176, 6.784, 6.51], [5.484, 11.272, 3.764], [8.029, 5.514, 11.9]], "Se": [[0.147, 4.807, 13.345], [8.003, 13.46, 10.25], [5.964, 6.918, 10.382], [6.376, 3.557, 2.12], [12.816, 7.224, 2.692], [1.208, 11.303, 10.889], [4.724, 6.283, 0.523], [11.268, 11.667, 5.297], [4.044, 10.725, 5.489], [2.887, 2.46, 1.3], [0.593, 10.328, 7.066], [6.624, 8.589, 7.201], [4.911, 1.07, 5.246], [7.845, 11.552, 4.367], [8.708, 11.098, 8.027], [9.73, 6.187, 10.075], [9.905, 13.465, 0.49], [6.6, 10.739, 12.695], [4.606, 11.779, 9.504], [11.9, 1.335, 11.228], [10.34, 7.876, 6.207], [4.87, 0.557, 12.613], [5.838, 4.68, 5.823], [7.357, 7.176, 4.141], [13.13, 7.943, 12.132], [6.855, 3.572, 10.834], [10.348, 10.185, 1.809], [5.223, 13.09, 2.272], [11.542, 12.224, 9.085], [1.406, 0.135, 3.487], [1.997, 3.611, 4.949], [9.95, 3.998, 12.869], [3.764, 2.674, 8.309], [3.31, 4.001, 11.552], [13.258, 11.827, 0.826], [9.84, 9.562, 11.778], [1.117, 0.483, 7.774], [3.221, 9.231, 12.618], [11.275, 3.628, 7.948], [12.298, 3.233, 2.633], [1.125, 4.803, 8.285], [5.361, 9.391, 2.214], [13.332, 6.743, 8.755], [3.217, 8.467, 9.146], [1.748, 7.384, 5.486], [9.401, 7.321, 0.742], [7.51, 2.413, 7.661]]}}, "structure_relaxed_by_dft": {"cubic_cell_side_angstrom": 13.578, "positions_angstrom": {"Ag": [[9.461, 9.535, 4.21], [2.966, 13.409, 11.115], [5.17, 13.416, 7.616], [6.964, 1.401, 3.524], [12.487, 9.655, 3.954], [7.795, 9.13, 1.676], [12.716, 6.809, 5.468], [12.339, 10.572, 11.788], [12.715, 9.292, 0.874], [7.658, 13.108, 1.342], [8.8, 4.692, 7.974], [1.753, 9.825, 4.482], [13.499, 2.927, 9.771], [11.845, 1.128, 7.844], [7.871, 5.544, 1.583], [11.668, 1.957, 0.551], [9.977, 12.199, 11.62], [11.343, 6.1, 12.49], [13.361, 13.496, 5.664], [2.678, 13.206, 5.797], [5.504, 3.517, 13.137]], "As": [[1.405, 11.594, 2.576], [11.171, 10.615, 7.417], [4.525, 11.011, 0.397], [10.117, 2.786, 10.86], [8.095, 1.7, 11.851], [10.599, 6.945, 2.887], [9.453, 1.828, 4.465], [2.565, 7.549, 0.793], [2.353, 4.368, 2.726], [9.57, 4.247, 4.954], [9.614, 8.562, 9.709], [9.308, 0.943, 6.768], [11.945, 4.239, 5.759], [12.002, 1.99, 4.614], [10.293, 4.474, 2.578], [1.483, 6.523, 12.346], [4.737, 6.816, 8.342], [1.855, 2.125, 11.337], [11.191, 12.481, 2.142], [5.146, 6.635, 4.619], [7.13, 9.006, 9.611], [0.858, 2.373, 0.012], [7.624, 12.654, 6.565]], "Ge": [[1.434, 8.202, 7.782], [6.069, 12.537, 11.218], [4.702, 5.205, 2.627], [0.401, 12.088, 8.962], [4.144, 3.14, 6.064], [3.464, 4.827, 9.388], [8.378, 6.833, 6.56], [5.487, 11.455, 3.719], [8.055, 5.516, 11.946]], "Se": [[0.081, 4.724, 13.332], [8.065, 13.453, 10.236], [6.031, 6.935, 10.388], [6.378, 3.588, 2.041], [12.946, 7.351, 2.688], [1.135, 11.504, 11.073], [4.708, 6.365, 0.525], [11.457, 11.731, 5.282], [4.052, 10.918, 5.476], [2.9, 2.45, 1.379], [0.64, 10.403, 7.233], [6.712, 8.574, 7.28], [4.922, 1.079, 5.323], [7.861, 11.715, 4.312], [8.79, 11.07, 7.885], [9.775, 6.186, 10.128], [9.97, 13.551, 0.367], [6.642, 10.754, 12.755], [4.57, 11.875, 9.546], [12.017, 1.455, 11.361], [10.468, 8.04, 6.126], [5.01, 0.641, 12.488], [5.951, 4.647, 5.787], [7.469, 7.211, 4.178], [13.112, 7.929, 12.263], [6.886, 3.536, 10.836], [10.251, 10.318, 1.77], [5.257, 13.251, 2.184], [11.608, 12.401, 9.106], [1.323, 0.121, 3.481], [2.052, 3.676, 5.017], [9.875, 3.978, 12.965], [3.883, 2.682, 8.38], [3.248, 4.03, 11.675], [13.265, 11.913, 0.869], [9.89, 9.606, 11.863], [1.118, 0.5, 7.85], [3.021, 9.349, 12.88], [11.465, 3.678, 8.014], [12.536, 3.289, 2.647], [1.205, 4.773, 8.384], [5.296, 9.539, 2.213], [13.463, 6.702, 8.872], [3.275, 8.503, 9.232], [1.726, 7.418, 5.596], [9.483, 7.301, 0.746], [7.686, 2.359, 7.698]]}}, "run_times": ["melt and quench on the learned potential PET-MAD-S 1.6 (with VASP's single points, to correct its pressure), 6 runs (100 atoms): 5,375 to 5,990 s each on 4 vCPUs (AMD EPYC).", "r²SCAN+rVV10 relaxation in VASP, 6 runs (100 atoms): 526 to 3,872 s each on 16 vCPUs (AMD EPYC, Intel Xeon).", "r²SCAN response to a field in VASP, 2 runs (100 atoms): 3,177 to 3,743 s each on 16 vCPUs (Intel Xeon).", "r²SCAN+rVV10 force constants in VASP, 2 runs (100 atoms): 864 to 915 s each on 16 vCPUs (AMD EPYC).", "r²SCAN+rVV10 elastic constants in VASP, 6 runs (100 atoms): 845 to 2,249 s each on 16 vCPUs (AMD EPYC, Intel Xeon).", "HSE06 levels in VASP, 4 runs (100 atoms): 163 to 311 s each on 16 vCPUs (AMD EPYC, Intel Xeon).", "r²SCAN optical spectrum in VASP, 4 runs (100 atoms): 635 to 1,303 s each on 16 vCPUs (AMD EPYC).", "r²SCAN response to a field in VASP, with no result, 2 runs: 135 to 150 s each on 16 vCPUs (AMD EPYC, Intel Xeon)."]}